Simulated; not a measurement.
{"formula": "CdSb", "space_group": "Pbca", "property": "relaxed structure and ground state", "method": {"name": "BLYP", "program": "dft", "in_general": "The crystal is relaxed with density functional theory in a plane-wave PAW code, using BLYP, a GGA functional, with spin. DFT starts from a learned potential's guess (PET-MAD or PET-OMat) where that lies near the starting structure, and from the starting structure too where the guess goes far. A few collinear magnetic orders are tried wherever a moment survives, and the relaxation keeps the starting symmetry unless such an order lowers it. All this is at 0 K, for perfectly ordered crystals, without zero-point energy, spin–orbit coupling, a Hubbard U or long-range dispersion forces."}, "values": {"volume_Å3_per_atom": 33.09, "density_g_per_cm3": 5.88, "formation_energy_eV_per_atom": -0.077, "band_gap_eV": 0.0, "magnetic_order": "none"}, "structure": {"cell": {"a": 6.892, "b": 8.568, "c": 8.967}, "sites": [["Cd", "8c", 0.0476, 0.1214, 0.1339], ["Sb", "8c", 0.1355, 0.5725, 0.8987]], "relaxed_in": "BLYP", "starting_structure": "a measured one from the Crystallography Open Database", "before_relaxation": {"space_group": "Pbca", "cell": {"a": 6.471, "b": 8.253, "c": 8.526}, "sites": [["Cd", "8c", 0.044, 0.119, 0.128], ["Sb", "8c", 0.136, 0.572, 0.892]]}}, "measured": ["Measured at an unlisted temperature: a = 6.471 Å, b = 8.253 Å and c = 8.526 Å (Wyckoff, Crystal Structures, volume 1, 1963; COD 9008881). The relaxed volume is 16.3% larger. In the measured cell, the relaxed fractional coordinates put every atom within 0.06 Å of its measured place. One Cd atom's nearest Cd in the measured crystal lies at 2.99 Å, and in the relaxed one those two lie 3.24 Å apart. Either the calculation or the measurement may be at fault, since published coordinates are often much less sure than the cell."], "notes_on_the_results": {"notes": ["Relaxed CdSb: space group Pbca, 16 atoms in the primitive cell, 33.09 Å³ per atom, 5.88 g/cm³", "Neighbours: Cd has 4 Sb at 2.93 to 3.30 Å and 1 Cd at 3.24 Å. Sb has 1 Sb at 2.89 Å and 4 Cd at 2.93 to 3.30 Å.", "Formation energy: −0.077 eV per atom, from hcp Cd (space group P6_3/mmc) and rhombohedral Sb (space group R-3m).", "Magnetism: no moments. No lower state came from starting with parallel spins.", "Band gap (BLYP): none, as the valence and conduction bands overlap, by at least 0.09 eV. The density of states at the Fermi level, averaged over about 0.1 eV, is 0.02 per eV per atom."]}, "run_times": {"this_calculation": ["BLYP single point, 5 runs (16 atoms): from 34 s (24 k-points, spin-polarised) to 2.7 min (72 k-points, spin-polarised, light settings) on 4 vCPUs (Intel Xeon), summing to 6.2 min.", "BLYP relaxation, 2 runs (16 atoms): 29 s (72 k-points, 3 steps) and 49 s (54 k-points, 9 steps) on 16 vCPUs (Intel Xeon).", "BLYP single point with band energies, 2 runs (16 atoms, 96 k-points): 15 s (bands at 41 k-points) and 62 s (bands at 116 k-points) on 16 vCPUs.", "BLYP single point with band energies (16 atoms, 96 k-points, bands at 22 k-points): 97 s on 4 vCPUs (Intel Xeon).", "Together these used 73 vCPU-minutes."]}}